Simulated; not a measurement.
{"formula": "HfV3O9", "space_group": "Cc", "property": "relaxed structure and formation energy", "method": {"name": "r²SCAN+U (U = 1 eV on V)", "program": "dft", "known_error": "On oxides and halides with a U in our tests, it missed measured formation enthalpies by 0.03 eV per atom and volumes by 1% on average. Its competing phases and elements may have used any of our builds. Put on one zero, their energies agreed within 0.13 meV per atom in nine of ten, but about one magnetic run in fifty ended in another state."}, "notes": ["A learned potential took the relaxation's first steps, and DFT finished it. No distortion of lower symmetry was looked for, except any that an order of spins or orbitals brings, so the crystal may be unstable against one.", "The values with spin–orbit coupling rest on a further run, with no atom moved and the spins started along c. All the others leave it out.", "The hull is built from a list of measured and predicted phases of these elements, in the same method. Most of those were relaxed by a learned potential and then loosely by DFT, which in a few left the potential's cell as it was.", "The energies of the metals with a U, and of O₂, F₂ and Cl₂, each have a shift that is fitted to measured formation enthalpies.", "A label such as V1 counts that element's sites, in the structure's order.", "The formation energy is relative to hcp Hf, V's fitted energy and O₂'s fitted energy.", "Our list of phases has no other structure of this formula, so none was compared.", "In our tests on six oxides and oxyhalides of Ti or V with one d electron, the gap in r²SCAN with a U was 0.1 to 0.7 eV too narrow in three, but about 0.8 too wide in the three whose measured gaps are only 0.1 to 0.2 eV.", "r²SCAN+U can choose the wrong magnetic order, or give one to a crystal that really has none.", "A U can give moments to a compound with one d electron that really has none, as it does the metal SrVO₃, and VO₂, whose ions really pair."], "caution": "Some of these results are doubtful; see the notes after them.", "values": {"formation_energy_eV_per_atom": -2.685, "energy_above_hull_meV_per_atom": 51, "band_gap_eV": 0.67, "gap_is_direct": false, "least_direct_gap_eV": 0.83, "density_g_per_cm3": 3.61, "volume_Å3_per_atom": 16.81, "magnetic_order": "ferromagnetic", "kind_of_order_is_decided_in_this_method": false, "net_moment_μB_per_formula_unit": 1.0, "formation_energy_with_spin_orbit_eV_per_atom": -2.684, "band_gap_with_spin_orbit_eV": 0.67, "dimensions_of_bonding": 3, "is_polar": true, "nearest_neighbours_Å": {"V–O": 1.68, "Hf–O": 2.05}, "neighbours": {"Hf": "6 O at 2.05 to 2.10 Å [HfO₆ octahedron]", "V1": "4 O at 1.70 to 1.85 Å [VO₄ tetrahedron, angles 99 to 118°]", "V2 and V3": "4 O at 1.68 to 1.78 Å [VO₄ tetrahedron]", "O1, O2, O3, O7, O8 and O9": "1 V at 1.68 to 1.71 Å and 1 Hf at 2.05 to 2.10 Å (V–O–Hf 139 to 153°)", "O4 and O5": "2 V at 1.70 to 1.85 Å (156 to 176° apart)", "O6": "2 V at 1.75 and 1.78 Å (146° apart)"}, "shortest_distances_of_other_pairs_Å": {"V–V": 3.38, "Hf–V": 3.54}, "lowest_mixture_of_other_formulas": [{"formula": "HfV2O7", "space_group": "Pa-3", "share_of_atoms": 0.769, "formation_energy_eV_per_atom": -2.816, "structure_is_from": "the Materials Project"}, {"formula": "VO2", "space_group": "P2_1/c", "share_of_atoms": 0.231, "formation_energy_eV_per_atom": -2.465, "structure_is_from": "our own calculations"}], "energy_above_that_mixture_meV_per_atom": 51}, "structure": {"cell": {"a": 14.562, "b": 7.153, "c": 10.452, "beta": 126.57}, "sites": [["Hf", "4a", 0, 0.2433, 0], ["V", "4a", 0.1284, 0.4064, 0.8181], ["V", "4a", 0.2543, 0.0413, 0.7553], ["V", "4a", 0.3645, 0.3987, 0.6746], ["O", "4a", 0.0259, 0.3536, 0.8425], ["O", "4a", 0.091, 0.4554, 0.1606], ["O", "4a", 0.1451, 0.0828, 0.1007], ["O", "4a", 0.2005, 0.192, 0.8217], ["O", "4a", 0.2467, 0.4907, 0.5038], ["O", "4a", 0.3242, 0.1715, 0.6953], ["O", "4a", 0.3497, 0.1072, 0.4005], ["O", "4a", 0.4042, 0.4695, 0.3333], ["O", "4a", 0.4708, 0.3779, 0.6549]], "relaxed_in": "r²SCAN+U (U = 1 eV on V)", "before_relaxation": {"source": "a calculated one from the Alexandria database", "space_group": "Cc", "cell": {"a": 14.912, "b": 7.245, "c": 10.67, "beta": 126.73}, "sites": [["Hf", "4a", 0, 0.2426, 0], ["V", "4a", 0.1268, 0.4058, 0.8174], ["V", "4a", 0.2545, 0.0411, 0.7553], ["V", "4a", 0.364, 0.3982, 0.6731], ["O", "4a", 0.028, 0.349, 0.848], ["O", "4a", 0.0872, 0.4517, 0.1598], ["O", "4a", 0.1431, 0.0827, 0.1037], ["O", "4a", 0.2045, 0.194, 0.8248], ["O", "4a", 0.2462, 0.4924, 0.5059], ["O", "4a", 0.3227, 0.1713, 0.6924], ["O", "4a", 0.352, 0.1085, 0.3978], ["O", "4a", 0.4086, 0.4699, 0.3342], ["O", "4a", 0.4669, 0.377, 0.648]]}}, "notes_on_the_results": {"notes": ["Through its 6 O, Hf shares corners with 6 V. Through its 4 O, each V shares corners with 2 Hf and 2 V (V–O–V 146 to 176°).", "The magnetic order is undecided, since the lowest states are too close to rank with confidence.", "Occupations of the d shells' natural orbitals, out of 1 for each spin, with U = 1 eV on V: V1, majority 0.85, 0.33, 0.32, 0.27, 0.24 and minority 0.29, 0.28, 0.24, 0.23, 0.15; V2, majority 0.38, 0.34, 0.33, 0.32, 0.29 and minority 0.35, 0.33, 0.32, 0.28, 0.27; V3, majority 0.42, 0.35, 0.33, 0.31, 0.29 and minority 0.34, 0.33, 0.30, 0.28, 0.25.", "The electrons with a U may settle in several states, and this is the lowest that a search found in this cell.", "The band gap is indirect, from the zone-boundary point k = (1, 0, 0) to Γ. Both edges of the gap belong to the majority spin. The least direct gap within one spin lies at Γ. Here k is in the reciprocal axes of the conventional cell."]}, "run_times": {"relaxation_and_ground_state": ["The learned potential PET-OMat, first guess at the structure, which DFT may not use (26 atoms): 16 s on 4 vCPUs (AMD EPYC).", "r²SCAN+U single point, 17 runs (spin-polarised): from 14 s (26 atoms, 24 k-points) to 91 s (52 atoms, 56 k-points) on 16 vCPUs, summing to 12 min.", "r²SCAN+U single point, 3 runs (26 atoms, light settings): from 16 s (16 k-points, spin-polarised) to 26 s (45 k-points) on 4 vCPUs (AMD EPYC), summing to 67 s.", "r²SCAN+U search for the lowest filling of the orbitals, 2 runs (26 atoms, 2×2×2 k-mesh, spin-polarised, light settings): 29 to 40 s each on 4 vCPUs (AMD EPYC).", "r²SCAN+U relaxation, 4 runs (26 atoms): from 37 s (45 k-points, 7 steps) to 74 s (45 k-points, spin-polarised, 10 steps) on 16 vCPUs (AMD EPYC), summing to 3.5 min.", "r²SCAN+U single point with band energies, 3 runs (26 atoms, spin-polarised): from 31 s (36 k-points, bands at 11 k-points) to 88 s (96 k-points, bands at 103 k-points) on 16 vCPUs (AMD EPYC), summing to 2.6 min.", "r²SCAN+U+SOC single point with band energies (26 atoms, 36 k-points, bands at 11 k-points): 5.2 min on 16 vCPUs (AMD EPYC).", "Together these used 6.5 vCPU-hours."]}}